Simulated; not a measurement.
{"formula": "TlAgCd2Cl8", "space_group": "P2/m", "property": "electric field gradients and quadrupole couplings", "method": {"name": "r²SCAN+rVV10", "program": "dft", "known_error": "In our tests on 74 crystals, 83 quadrupole couplings of various elements lay typically 10% from the measured ones, and within 25% four times in five, though small ones can be far off."}, "notes": ["The gradients are for atoms at rest. Vzz is the tensor's principal value of largest size. A coupling is the size of eQVzz/h, for the isotope's tabulated quadrupole moment Q (Stone, IAEA, INDC(NDS)-0833, 2021). A site's number counts its element's sites in the structure's order.", "Spin–orbit coupling is left out, which can move the gradients at and beside Tl. In our tests it moved some heavy elements' by next to nothing, and Bi's in Bi₂Se₃ by over half.", "We haven't compared a gradient at Tl with measurement, so the known error doesn't cover it.", "The remaining notes are on the crystal's structure and ground state.", "r²SCAN+rVV10 puts Cu's and Ag's filled d levels too high, so such a compound's gap is typically 1 to 2 eV too narrow, and can close."], "values": {"sites": {"Tl": {"Vzz_1e21_V_per_m2": 18.4, "asymmetry": 0.11}, "Ag": {"Vzz_1e21_V_per_m2": 1.1, "asymmetry": 0.16}, "Cd": {"Vzz_1e21_V_per_m2": 4.6, "asymmetry": 0.53}, "Cl1": {"Vzz_1e21_V_per_m2": -11.9, "asymmetry": 0.73, "Vzz_axis": "at 81° to its shortest bond (to Cd)", "isotope": "35Cl", "quadrupole_coupling_size_MHz": 23.6, "highest_NQR_line_MHz": 12.8}, "Cl2": {"Vzz_1e21_V_per_m2": -10.7, "asymmetry": 0.13, "Vzz_axis": "at 86° to its shortest bond (to Cd)", "isotope": "35Cl", "quadrupole_coupling_size_MHz": 21.1, "highest_NQR_line_MHz": 10.6}, "Cl3": {"Vzz_1e21_V_per_m2": 15.5, "asymmetry": 0.68, "Vzz_axis": "towards a neighbouring Tl", "isotope": "35Cl", "quadrupole_coupling_size_MHz": 30.7, "highest_NQR_line_MHz": 16.5}}}, "structure": {"cell": {"a": 5.993, "b": 7.779, "c": 6.391, "beta": 90.41}, "sites": [["Tl", "1a", 0, 0, 0], ["Ag", "1b", 0, 0.5, 0], ["Cd", "2l", 0.5, 0.2556, 0.5], ["Cl", "2m", 0.2565, 0, 0.649], ["Cl", "2n", 0.264, 0.5, 0.6542], ["Cl", "4o", 0.2464, 0.2399, 0.1529]], "relaxed_in": "r²SCAN+rVV10", "starting_structure": "a calculated one from the Alexandria database"}, "ground_state": {"method": "r²SCAN+rVV10", "program": "dft", "energy_above_hull_meV_per_atom": 26, "magnetic_order": "none"}, "notes_on_the_results": {"notes": ["By Löwdin's projections, Cl1's p orbital along the axis of Vzz holds 1.96 electrons, and the two across it 1.80 each on average; Cl2's p orbital along the axis of Vzz holds 1.97 electrons, and the two across it 1.84 each on average; Cl3's p orbital along the axis of Vzz holds 1.66 electrons, and the two across it 1.91 each on average. These counts move charge from anions to cations, so they compare only between sites with like neighbours, and to about 0.03 electron. In our tests such counts followed large changes of a gradient, but not always those of about 10%."]}, "run_times": {"this_property": ["r²SCAN+rVV10 single point with electric field gradients (12 atoms, 144 k-points): 13 s on 16 vCPUs (Intel Xeon).", "r²SCAN+rVV10 single point (12 atoms, 144 k-points): 6 s on 16 vCPUs (AMD EPYC).", "Together these used 5.1 vCPU-minutes."]}}